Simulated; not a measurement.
{"step": "CH3CH(CH2)OH* → CH3C(CH2)OH* + H*", "face": "Ru(0001)", "about": "Part of a network of reactions for the thermal atomic layer deposition of Ru on itself. The slab was cut from the crystal at rev-vdW-DF2's lattice (a = 2.711, c = 4.276 Å), and is 6.4 Å thick, with its lowest 50% of atoms held. In rev-vdW-DF2's tests of this slab with Cl, CO and an adatom, a finer k-mesh than the energies' moved an energy of adsorption by up to 0.01 eV (0.5%), a wider cell (where the site was the same) by 0.01 eV (0.6%), and more held layers by 0.07 eV (3.3%), where the percentages are of those energies' mean size.", "method": "Plane-wave PAW DFT in our DFT code. rev-vdW-DF2 made the structures and vibrations, from starts that learned potentials proposed, and r²SCAN+rVV10, optB88-vdW and RPBE are single points on those structures. optB88-vdW is close kin to rev-vdW-DF2, so their agreement shows little, and RPBE has no dispersion, so it binds large fragments too weakly. A star marks what is adsorbed. Each fragment is alone in its cell on a clean face, where a film that grows is crowded and rough. Energies are electronic, with no zero-point energy unless they say so. The slab is Ru64, with its lowest 32 atoms held, in a cell of 1.02 nm² by 25 Å, with a dipole correction. Its k-mesh is 2×2 shifted for structures and 3×3 shifted for energies, which are extrapolated from a Gaussian smearing of 0.2 eV. Each energy had a search for lower electronic states. rev-vdW-DF2's also tested for a magnet, and the other methods have spin only where it found one. Wavenumbers are with the slab held still, so by the reduced mass the stretch of a bond to one of its atoms is too low, by up to about half where that atom is much the lighter. Reactants and products are each at their lowest found, and apart, from runs that aren't among those timed here. Atoms count as bonded within 1.22 times the sum of their covalent radii plus 0.1 Å, and hollows of different stacking aren't told apart.", "search": "The learned potential PET-MAD began 18 scans and 40 guesses with the bonds half made, and refined the lowest, which it also tried at 24 other places. Another learned potential climbed from 32 copies of the lowest tops. DFT tried 4 of the lowest paths, and a lower one may exist. Moves between sites and conformers are taken to be faster than the step. One calculator jumped between all these structures, which is the likely cause of any warning on its trajectory's energy.", "known_errors": ["Against 15 barriers of small molecules on Ru, Rh, Ir and NiAl, derived from measurements (three are those of functionals that match molecular beams, one of them RPBE), the mean absolute error was 0.41 eV (46% of the mean size) in rev-vdW-DF2, 0.50 (55%) in r²SCAN+rVV10, 0.35 (39%) in optB88-vdW and 0.16 (18%) in RPBE. On average rev-vdW-DF2 put the 7 from the gas 0.56 eV (77%) too low, the 5 splittings on the surface 0.29 eV (31%) too low and the 3 recombinations 0.28 eV (22%) too high. In rev-vdW-DF2, 29 differences between them of over 0.2 eV (0.87 on average) were 58% off, and 86% had the right sign. So rev-vdW-DF2 missed our pass mark (0.2 eV and 25%, with differences under 50% off and 85% right in sign). RPBE met it. Trends between faces are barely tested. No measured case had a halogen, a precursor or a large ligand, or was on Mo or a silicide.", "A random 162 steps were searched again on PET-MAD alone, about three times as hard and from another seed. In rev-vdW-DF2 its top was over 0.1 eV lower (about 14% of a typical barrier) in 24, and that much higher in 11. Only 10 of the lower ones were converged saddles that lead to the products, and those were at most 0.5 eV lower.", "As a test of the program alone, VASP made r²SCAN+rVV10 single points on the same structures for 1099 steps of smaller fragments without spin. Its barriers differed from our DFT code's by a mean 0.004 eV (0.6% of their mean size), and by at most 0.03."], "outcome": "The top is a saddle that was converged on DFT's forces, with a negative curvature along its mode. DFT relaxations from its two sides gave the structures before and after it. Those could stop at 0.05 eV/Å, so either may be a shelf and no true minimum.", "top_above_the_reactants_eV": {"rev-vdW-DF2": 0.4, "r²SCAN+rVV10": 0.38, "optB88-vdW": 0.53, "RPBE": 0.59, "range": "0.21 eV, 44% of their mean size (0.15 eV without RPBE)"}, "reaction_energy_eV": {"rev-vdW-DF2": -0.43, "r²SCAN+rVV10": -0.51, "optB88-vdW": -0.31, "RPBE": -0.18, "range": "0.33 eV, 92% of their mean size (0.20 eV without RPBE)", "signs": "agree"}, "rates": {"about": "By transition-state theory, at kT/h over the highest in free energy of the top and the two sides, with no tunnelling, diffusion or count of equivalent paths. Where two fragments meet, a constant is per site, and is to be multiplied by both coverages. The adsorbate's atoms vibrate harmonically on a rigid slab, with imaginary modes and those under 50 cm⁻¹ raised to that, which understates the entropy of what is loosely bound.", "°C": [200, 300, 400], "forward": {"rev-vdW-DF2_zero_point_change_to_the_top_eV": -0.16, "rev-vdW-DF2_prefactor_over_the_top_at_300_°C_per_s": "3.1e+12", "log10_rate_constant_per_s": {"rev-vdW-DF2": [9.8, 10.3, 10.7], "r²SCAN+rVV10": [10.1, 10.6, 10.9], "optB88-vdW": [8.5, 9.3, 9.8], "RPBE": [7.9, 8.7, 9.3], "range": [2.2, 1.9, 1.6], "range_without_RPBE": [1.6, 1.3, 1.1]}}, "backward": {"rev-vdW-DF2_zero_point_change_to_the_top_eV": 0.0, "rev-vdW-DF2_prefactor_over_the_top_at_300_°C_per_s": "8.4e+12", "log10_rate_constant_per_s": {"rev-vdW-DF2": [4.0, 5.6, 6.7], "r²SCAN+rVV10": [3.4, 5.1, 6.3], "optB88-vdW": [3.9, 5.5, 6.7], "RPBE": [4.6, 6.1, 7.1], "range": [1.2, 1.0, 0.8], "range_without_RPBE": [0.6, 0.5, 0.4]}}}, "in_rev-vdW-DF2": {"apart": {"CH3CH(CH2)OH*": "C to 2 Ru; H to 1 Ru; O to 1 Ru", "CH3C(CH2)OH*": "C to 2 Ru; H to 1 Ru; C to 1 Ru; O to 1 Ru", "H*": "H to 3 Ru"}, "along_the_path": {"before": {"eV_against_the_top_on_the_structures_mesh": -0.39, "parting_C4–H5_Å": 1.1, "bonded": "C to 2 Ru; H to 1 Ru; O to 1 Ru"}, "top": {"eV_against_the_top_on_the_structures_mesh": 0.0, "parting_C4–H5_Å": 1.37, "bonded": "C to 2 Ru; H to 1 Ru (×2); C to 1 Ru; O to 1 Ru"}, "after": {"eV_against_the_top_on_the_structures_mesh": -0.6, "parting_C4–H5_Å": 2.34, "bonded": "C to 2 Ru; H to 1 Ru; C to 1 Ru; H to 3 Ru; O to 1 Ru"}}, "at_the_top": {"bonds_to_the_slab_Å": {"C1–Ru(s)": [2.21, 2.29], "H3–Ru(s)": [1.98], "C4–Ru(s)": [2.28], "H5–Ru(s)": [1.75], "O10–Ru(s)": [2.37]}, "own_bonds_Å": {"C1–H3": 1.15, "C1–C4": 1.49, "C4–H5": 1.37, "C4–C6": 1.52, "C4–O10": 1.44}, "bader_charge_e": -0.24, "bader_charges_e": {"C1": -0.26, "C4": 0.37, "C6": 0.04, "O10": -1.04}, "work_function_eV": {"clean": 5.3, "with_it": 4.26}, "d_band_centre_of_the_bonded_atoms_when_clean_eV": -1.46, "largest_move_of_a_slab_atom_Å": 0.12, "wavenumbers_cm-1": "387i 77 110 159 216 238 312 365 435 473 514 530 671 765 832 927 975 1029 1096 1106 1134 1269 1328 1353 1428 1434 1667 2410 2929 2940 3014 3029 3446", "structure_Å": "C1 0.00 0.00 1.81; H2 -0.81 -0.54 2.31; H3 -0.18 1.12 1.97; C4 1.36 -0.35 2.29; H5 2.08 -1.20 1.50; C6 1.46 -1.17 3.56; H7 2.50 -1.49 3.75; H8 1.11 -0.57 4.41; H9 0.84 -2.07 3.47; O10 2.17 0.83 2.30; H11 3.11 0.57 2.45; Ru(s) 1.04 -0.97 0.11; Ru(s) -0.33 1.40 0.02; Ru(s) 2.43 1.39 0.02"}}, "run_times": ["a search for a fragment's poses with the learned potential PET-MAD (75 atoms): 525 s on 16 vCPUs (AMD EPYC).", "a search for a step's saddles with the learned potential PET-MAD (75 atoms): 655 s on 16 vCPUs (AMD EPYC).", "rev-vdW-DF2 search for a saddle and its ends in our DFT code, with the learned potential PET-MAD choosing the steps, 2 runs (75 atoms): 482 to 876 s each on 16 vCPUs (AMD EPYC).", "rev-vdW-DF2 relaxation of a slab in our DFT code (64 atoms): 29 s on 16 vCPUs (AMD EPYC).", "rev-vdW-DF2 single point on a slab in our DFT code, with a search for lower electronic states, 3 runs (64 to 75 atoms): 18 to 380 s each on 16 vCPUs (AMD EPYC).", "r²SCAN+rVV10 single point on a slab in our DFT code, with a search for lower electronic states, 2 runs (64 to 75 atoms): 115 to 268 s each on 16 vCPUs (AMD EPYC).", "optB88-vdW single point on a slab in our DFT code, with a search for lower electronic states, 2 runs (64 to 75 atoms): 35 to 79 s each on 16 vCPUs (AMD EPYC).", "RPBE single point on a slab in our DFT code, with a search for lower electronic states, 2 runs (64 to 75 atoms): 31 to 62 s each on 16 vCPUs (AMD EPYC).", "searches for saddles and their ends with a learned potential, and not DFT (75 atoms): 5 s on one shared H100.", "rev-vdW-DF2 force constants of an adsorbate by finite differences in our DFT code, 2 runs (75 atoms): 650 to 690 s each on 16 vCPUs (AMD EPYC)."]}